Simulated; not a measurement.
{"fragment": "SiHCl3", "formula": "SiHCl3", "covered_by": "CO*, 9 in the cell, or 7.8 a nm²", "face": "NiSi₂(111)", "about": "Part of a network of reactions for the thermal atomic layer deposition of NiSi2 on itself. The slab was cut from the crystal at rev-vdW-DF2's lattice (a = 5.437 Å), and is 10.9 Å thick, with its lowest 50% of atoms held and Si outermost. In rev-vdW-DF2 it had the lowest surface energy of 18 endings of 9 low-index faces that aren't polar, each in its smallest cell, at chemical potentials midway between those of the film's equilibria with its two neighbouring solids. In rev-vdW-DF2's tests of this slab with Cl, CO and an adatom, a finer k-mesh than the energies' moved an energy of adsorption by up to 0.02 eV (2.5%), a wider cell (where the site was the same) by 0.009 eV (1.1%), and more held layers by 0.01 eV (1.2%), where the percentages are of those energies' mean size.", "method": "Plane-wave PAW DFT in our DFT code. rev-vdW-DF2 made the structures and vibrations, from starts that learned potentials proposed, and r²SCAN+rVV10, optB88-vdW and RPBE are single points on those structures. optB88-vdW is close kin to rev-vdW-DF2, so their agreement shows little. RPBE has no dispersion, so it binds large fragments too weakly, to the slab and to each other. A star marks what is adsorbed. Energies are electronic, with no zero-point energy unless they say so. PET-MAD ran with D3 dispersion. The slab is Ni36Si72, with its lowest 54 atoms held, in a cell of 1.15 nm² by 30 Å, with a dipole correction. Its k-mesh is 2×2 shifted for structures and 3×3 shifted for energies, which are extrapolated from a Gaussian smearing of 0.2 eV. Each energy had a search for lower electronic states. rev-vdW-DF2's also tested for a magnet, and the other methods have spin only where it found one. In a bond or a structure the slab's atoms are marked (s) and the layer's (l), and z is from the slab's highest atom under the layer alone. Atoms count as bonded within 1.22 times the sum of their covalent radii plus 0.1 Å, and hollows of different stacking aren't told apart. Wavenumbers are with the slab held still, so by the reduced mass the stretch of a bond to one of its atoms is too low, by up to about half where that atom is much the lighter. The layer is held still too, so the stretch of a heavy atom's bond to one of its light atoms can be several times too low. The layer's copies are spectators, and whatever the equation names is added to them. Every structure has that same count, which stay whole on the slab but are arranged anew, and its energy is taken against the layer alone, as its own search arranged it, which needn't be the lowest way. What is added can squeeze the spectators into the rest of a small cell, which can cost more than on a wide face at this coverage. Only a metal atom that is added, bare or in a complex, may bond to spectators, and not if one of its ligands is their like. Any other bond to one counts as another species, and so as another step. Whether such a layer would form, or last at a process's temperature, isn't tested here.", "the_layer_alone_in_rev-vdW-DF2": {"copies_by_their_bonds": {"C to 1 Si": 5, "C to 1 Ni and 1 Si": 4}}, "known_errors": ["Against 9 binding energies of H, O and small molecules on Ru, Rh and Ir, derived from measurements, the mean absolute error was 0.33 eV (29% of the mean size) in rev-vdW-DF2, 0.49 (43%) in r²SCAN+rVV10, 0.33 (29%) in optB88-vdW and 0.29 (25%) in RPBE. In rev-vdW-DF2, all of them were too strong. RPBE's error is mostly that of NH₃ and two alkanes, which it binds too weakly or not at all. In rev-vdW-DF2, 7 differences between them of over 0.2 eV (0.61 on average) were 25% off, and 100% had the right sign. So rev-vdW-DF2 missed our pass mark (0.2 eV and 25%, with differences under 50% off and 85% right in sign). Trends between faces are barely tested. No measured case had a halogen, a precursor or a large ligand, or was on Mo or a compound.", "That check is of clean faces. Among spectators only two values were checked, water's binding among O on Ru and CO's barrier to burning among O on Rh (with 0.44 of a layer, against the measured 0.5), and the mean absolute error was 0.18 eV (20% of the mean size) in rev-vdW-DF2, 0.33 (37%) in r²SCAN+rVV10, 0.18 (21%) in optB88-vdW and 0.27 (30%) in RPBE. These are too few for a pass.", "A lower arrangement may exist. A fragment that is no step's reactant has seldom had such a start.", "Of 161 random states and tops on covered faces, a search twice as long from another seed found one lower by over 0.1 eV for 29 (18%), by 1.12 eV at most, and only a higher one for 25. It found one for 1 of the 2 that had none.", "In 14 random cases with no spin in the narrower cells, VASP's r²SCAN+rVV10 gave the saddles' heights over their two ends within 0.008 eV of this program's on average (1.0% of their mean size), and 0.04 eV at worst."], "search": "The learned potential PET-MAD relaxed 112 starts, and then 96 changes to the lowest. The starts brought the free molecule down onto the layer or into a hole in it, or took its poses from the clean face, so a lower form may lie behind a barrier. Some were set aside, as two spectators came within bonding distance (37 starts); a spectator rose out of contact with the slab (1 start). Another learned potential relaxed the lowest again. DFT relaxed 3 of the proposed structures.", "reaction": "SiHCl3(g) → SiHCl3*", "its_energy_eV": {"covered": {"rev-vdW-DF2": -0.44, "r²SCAN+rVV10": -0.47, "optB88-vdW": -0.59, "RPBE": 0.19, "range": "0.78 eV, 185% of their mean size (0.15 eV without RPBE)", "signs": "differ, but only by RPBE's"}, "clean": {"rev-vdW-DF2": -0.39, "r²SCAN+rVV10": -0.41, "optB88-vdW": -0.5, "RPBE": 0.23}}, "rise_from_the_clean_face_eV": {"rev-vdW-DF2": -0.04, "r²SCAN+rVV10": -0.06, "optB88-vdW": -0.08, "RPBE": -0.04, "range": "0.04 eV, of values near zero (0.04 eV without RPBE)", "signs": "agree"}, "in_rev-vdW-DF2": {"bonded": "no bond to the slab", "bonded_on_the_clean_face": "no bond to the slab", "bonds_to_the_slab_Å": "none, and the nearest contact is 3.18 Å", "own_bonds_Å": {"Cl1–Si2": 2.04, "Si2–H3": 1.48, "Si2–Cl4": 2.06, "Si2–Cl5": 2.04}, "bader_charge_e": 0.04, "bader_charges_e": {"Cl1": -0.72, "Si2": 2.8, "H3": -0.61, "Cl4": -0.72, "Cl5": -0.72}, "work_function_eV": {"the_layer_alone": 5.92, "with_it": 5.47}, "wavenumbers_cm-1": "19 25 29 45 48 64 165 168 243 468 553 578 763 770 2237", "to_the_nearest_spectators_Å": ["Cl4–O(l) 3.12", "Cl1–O(l) 3.20", "Cl5–O(l) 3.32"], "structure_Å": "Cl1 0.00 0.00 3.97; Si2 0.98 -1.61 4.75; H3 1.19 -1.43 6.20; Cl4 2.84 -1.76 3.85; Cl5 -0.06 -3.32 4.39; O(l) 5.08 -1.95 1.69; O(l) -1.27 2.12 1.94; O(l) -0.83 -5.22 1.79"}, "doubts": ["Some of these results are doubtful; see the notes after them."], "notes_on_the_results": {"doubts": ["SiHCl3*, with the layer, moves an atom of the slab by about 1.55 Å, so it doesn't simply lie on the face as that was cut.", "The layer itself may not last. In rev-vdW-DF2 a structure of it in which two copies came within bonding distance lay 0.56 eV lower, and was set aside."]}, "run_times": ["a search for a fragment's layers with the learned potential PET-MAD (144 atoms): 4,482 s on 16 vCPUs (AMD EPYC).", "anneals by molecular dynamics, and relaxations with a learned potential, and not DFT (126 atoms): 130 s on one shared H100.", "relaxations with a learned potential, and not DFT, 2 runs (126 to 131 atoms): 1 to 2 s each on one shared H100.", "rev-vdW-DF2 relaxation of a slab in our DFT code, 8 runs (126 to 131 atoms): 167 to 577 s each on 16 vCPUs (AMD EPYC, Intel Xeon).", "rev-vdW-DF2 single point on a slab in our DFT code, with a search for lower electronic states, 6 runs (126 to 131 atoms): 54 to 531 s each on 16 vCPUs (AMD EPYC, Intel Xeon).", "a search for a fragment's poses with the learned potential PET-MAD (113 atoms): 843 s on 16 vCPUs (Intel Xeon).", "a search for a fragment's poses among spectators with the learned potential PET-MAD (131 atoms): 854 s on 16 vCPUs (AMD EPYC).", "r²SCAN+rVV10 single point on a slab in our DFT code, with a search for lower electronic states, 3 runs (126 to 131 atoms): 183 to 395 s each on 16 vCPUs (AMD EPYC, Intel Xeon).", "optB88-vdW single point on a slab in our DFT code, with a search for lower electronic states, 3 runs (126 to 131 atoms): 109 to 225 s each on 16 vCPUs (AMD EPYC, Intel Xeon).", "RPBE single point on a slab in our DFT code, with a search for lower electronic states, 3 runs (126 to 131 atoms): 78 to 121 s each on 16 vCPUs (AMD EPYC, Intel Xeon).", "rev-vdW-DF2 force constants of an adsorbate by finite differences in our DFT code (131 atoms): 1,230 s on 16 vCPUs (Intel Xeon)."]}